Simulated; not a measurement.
{"formula": "Ti8Ir2Ga", "space_group": "C2/m", "property": "plasma frequency and Fermi velocity", "method": {"name": "r²SCAN", "program": "The DFT code and BoltzTraP2 26.3.1", "known_error": "In our tests on 28 metals, its plasma frequencies missed the measured ones by 13% in the median and were mostly too high, most of all in the magnets Fe and FeSn, at 1.7 and 2.6 times the measured."}, "notes": ["BoltzTraP2 interpolated the bands from 3510 irreducible k-points. The sums over the Fermi surface are at 300 K, without spin–orbit coupling. The plasma frequency is Drude's, unscreened. All electrons are taken to have one mean free path λ, which isn't calculated. Correlations that make electrons heavier are left out.", "These are the figures of the magnetic order that is given, and can change much with that order.", "The remaining notes are on the crystal's structure and ground state.", "r²SCAN can give a metal moments that are too large, or that the real one lacks, and can choose the wrong order."], "values": {"plasma_frequency_eV": 1.51, "rms_fermi_velocity_1e5_m_per_s": 1.42, "resistivity_times_mean_free_path_1e-16_ohm_m2": 33.9, "lowest_plasma_frequency_eV": 1.23, "highest_plasma_frequency_eV": 1.76, "resistivity_times_mean_free_path_along_best_axis_1e-16_ohm_m2": 26.1, "resistivity_times_mean_free_path_along_worst_axis_1e-16_ohm_m2": 47.0}, "structure": {"cell": {"a": 13.23, "b": 4.389, "c": 6.934, "beta": 119.93}, "sites": [["Ti", "4i", 0.0937, 0, 0.4576], ["Ti", "4i", 0.1854, 0, 0.9265], ["Ti", "4i", 0.3593, 0, 0.8074], ["Ti", "4i", 0.445, 0, 0.2725], ["Ir", "4i", 0.2729, 0, 0.3663], ["Ga", "2a", 0, 0, 0]], "relaxed_in": "r²SCAN", "starting_structure": "a calculated one from the Alexandria database"}, "ground_state": {"method": "r²SCAN", "program": "dft", "energy_above_hull_meV_per_atom": 57, "magnetic_order": "antiferromagnetic"}, "notes_on_the_results": {"notes": ["The plasma frequency is 1.76 eV along b, 1.50 at 26° from [101] and 1.23 at 13° from [10−1], with a root mean square of 1.51. On their own k-mesh, these sums have 0.69 states per eV and atom at the Fermi level.", "The resistivity times λ is 26.1 × 10⁻¹⁶ Ω m² along b, 34.5 at 25° from [101] and 47.0 at 13° from [10−1], with a harmonic mean of 33.9."]}, "run_times": {"this_property": ["r²SCAN single point with band energies, 22 runs (22 atoms, 288 k-points, spin-polarised): from 52 s (bands at 64 k-points) to 5.0 min (bands at 320 k-points) on 16 vCPUs, summing to 45 min.", "BoltzTraP2, band interpolation and Boltzmann transport, 4 runs (22 atoms): from 4 s (30 bands, 64 irreducible k-points) to 13 s (32 bands, 1,254 irreducible k-points) on 4 vCPUs (AMD EPYC), summing to 29 s.", "BoltzTraP2, band interpolation and Boltzmann transport (22 atoms, 32 bands, 3,510 irreducible k-points): 39 s on 32 vCPUs (Intel Xeon).", "Together these used 12 vCPU-hours."]}}